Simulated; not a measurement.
{"formula": "CaGa2As2", "space_group": "R-3m", "property": "point defect", "of": {"defect": "Ge on As's site"}, "method": {"name": "HSE06 supercell at one k-point, with the atoms held where r²SCAN left them after a search in PBEsol, and corrected for its size", "program": "VASP 6.6.1, with our DFT code for the band gap and the permittivities, and pydefect 0.10.1 for the correction", "known_error": "Only two deep acceptors' levels were checked, which were 0.06 and 0.13 eV deeper than measured."}, "notes": ["Charges from +1 to −1 were calculated, in a supercell of 50 atoms whose images lie 10.3 Å apart. There, at one mean-value k-point, away from Γ, VASP relaxed eight defect structures with PBEsol, and then, with r²SCAN, the best at each charge that the defect held. A relaxation stops, often at its first step in the second functional, once it is predicted to gain under 4 meV more in the first or 8 meV in the second, and that gain is counted. One that runs out of steps may have up to 50 meV left. The size correction (after Kumagai and Oba) uses a static permittivity of 16.5 to 19.5 by axis, from our DFT code's perturbation theory with r²SCAN. That functional gives this crystal a direct gap of only 0.23 eV, so the permittivity is a rough one, from a coarse k-mesh that avoids the points of high symmetry.", "A shallow level's depth isn't the hybrid's own, since the model takes its mass and permittivity from the study in r²SCAN."], "caution": "Some of these results are doubtful; see the notes after them.", "structure": {"cell": {"a": 3.987, "c": 24.966}, "sites": [["Ca", "3a", 0, 0, 0], ["Ga", "6c", 0, 0, 0.4513], ["As", "6c", 0, 0, 0.2564]], "relaxed_in": "r²SCAN", "starting_structure": "a calculated one from the Materials Project"}, "values": {"host_band_gap_eV": 0.4, "stable_charges": [0, -1], "transition_levels": [{"charges": "0/-1", "above_valence_band_eV": 0.0, "below_conduction_band_eV": 0.4, "kind": "shallow acceptor"}]}, "ground_state": {"method": "r²SCAN", "program": "our DFT code", "energy_above_hull_meV_per_atom": 0, "magnetic_order": "none"}, "notes_on_the_results": {"notes": ["VASP then ran HSE06 on two of the defect's structures and on the perfect cell, with the atoms held. Those are the states that were stable in r²SCAN or might become so, and the hybrid hasn't tested any other charge. The valence-band top is the perfect cell's highest level, moved by r²SCAN's step from its k-point to the true top, and the gap of 0.4 eV is HSE06's by our DFT code.", "As the Fermi level rises through the gap, the defect's charge goes from 0 to −1. (0/−1) is shallow: no deeper state of its hole was found, and a hydrogen-like model with a calculated band mass of 0.13 free-electron masses binds it by under 0.01 eV. No positive state was found to be stable in the gap.", "Counting from the valence-band top, the study from r²SCAN's energies, in the same gap, has (0/−1) shallow, under 0.01 eV from the valence-band top by a hydrogen-like model.", "At a charge of −1, it has 3 Ga at 2.47 Å and 3 Ca at 2.94 Å, where As had 3 Ga at 2.52 Å and 3 Ca at 3.00 Å.", "With so narrow a gap in r²SCAN the bands are far from parabolic, so the band mass is rough, and so is a shallow level's depth. Only the nearest neighbours are listed, so longer bonds may be left out.", "Another form of this crystal is 2 meV per atom lower, so this one may be unstable to a distortion that this supercell can't hold.", "The remaining notes are on the crystal's structure and ground state.", "In r²SCAN, a gap as narrow as this crystal's is often half the real one, or less."]}, "run_times": {"this_property": ["Our DFT code, r²SCAN single point (5 atoms, 100 k-points): 5 s on 4 vCPUs (Intel Xeon 6975P-C).", "Our DFT code, HSE06 single point with band energies, 2 runs (5 atoms, 196 k-points, bands at 3 k-points): 32 to 47 s each on 16 vCPUs (AMD EPYC).", "Our DFT code, r²SCAN single point with band energies (5 atoms, 200 k-points, bands at 4 k-points): 8 s on 4 vCPUs (AMD EPYC 9R45).", "Our DFT code, r²SCAN DFPT permittivity and Born charges with their ground state (5 atoms, 100 k-points): 3.2 min on 4 vCPUs (Intel Xeon 6975P-C).", "Our DFT code, r²SCAN DFPT Γ-point phonons with their ground state (5 atoms, 100 k-points): 12 min on 4 vCPUs (AMD EPYC 7R32).", "pydefect, finite-size charge corrections, 8 runs: 3 s each on 4 vCPUs (AMD EPYC), summing to 24 s.", "Its runs, timed or not, include those on the perfect crystal, and the semilocal search for the defect's structures."]}}